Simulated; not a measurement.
{"formula": "Mg2NF", "space_group": "I4_1/amd", "property": "surface energy and band edges", "of": {"face": "(0 0 1)", "termination": "Mg, with NF at 0.38 Å beneath it as cut"}, "method": {"name": "r²SCAN on a slab, with HSE06 for the band edges that are marked so", "program": "dft", "known_error": "In our tests on ten faces, ionisation energies were on average 0.4 eV off in HSE06 and 0.8 in r²SCAN, and up to 1.1 and 1.7 too low (MgO), and seven faces' affinities 0.3 and 0.4 eV off on average, and up to 0.9 and 1.2; the surface energy is untested."}, "notes": ["The band edges are the crystal's own, and leave out the face's states in the gap.", "The cut breaks 11.5 Mg–N (2.14 Å) bonds per nm², for the two new faces together.", "The slab is bare and stoichiometric. A learned potential (PET-OMat) chose its cut and starting positions, from which r²SCAN relaxed it, with its middle held. A reconstruction may have been missed.", "The remaining notes are on the crystal's structure and ground state.", "The gap in r²SCAN is typically 20 to 30% too narrow, by our tests."], "structure": {"origin_choice": 2, "cell": {"a": 4.173, "c": 10.054}, "sites": [["Mg", "8e", 0, 0.25, 0.0874], ["N", "4a", 0, 0.75, 0.125], ["F", "4b", 0, 0.25, 0.375]], "relaxed_in": "r²SCAN", "starting_structure": "a calculated one from the Materials Project", "slab": {"atoms": 32, "thickness_A": 20.1, "surface_cell": {"a": 4.17, "b": 4.17, "gamma": 90.0}}}, "values": {"surface_energy_J_per_m2": 0.98, "ionisation_energy_eV": 4.28, "electron_affinity_eV": 1.37, "ionisation_energy_hse06_eV": 4.71, "electron_affinity_hse06_eV": 1.12, "gap_at_face_eV": 2.59, "empty_surface_states_below_conduction_bottom_eV": 0.32, "tensile_surface_stress_averaged_over_directions_N_per_m": 2.0, "outer_atoms_move_out_from_slab_middle_A": {"Mg": -0.11}}, "ground_state": {"method": "r²SCAN", "program": "dft", "energy_above_hull_meV_per_atom": 4, "magnetic_order": "none"}, "run_times": {"this_property": ["The learned potential PET-OMat, first guess at the structure, which DFT may not use (8 atoms): 8 s on 4 vCPUs (Intel Xeon).", "The learned potential PET-OMat, screening and relaxations of candidate slabs, 3 runs (at most 128 atoms): from 38 s (1 face) to 3.4 min (12 faces) on 16 vCPUs (AMD EPYC), summing to 4.7 min.", "r²SCAN relaxation in a fixed cell, 3 runs (cell with vacuum): from 17 s (24 atoms, 16 k-points, 4 steps) to 29 s (24 atoms, 16 k-points, 5 steps) on 4 vCPUs (Intel Xeon), summing to 73 s.", "r²SCAN relaxation in a fixed cell, 3 runs (cell with vacuum): from 9 s (32 atoms, 16 k-points, 2 steps) to 32 s (64 atoms, 8 k-points, 5 steps) on 16 vCPUs (AMD EPYC), summing to 54 s.", "r²SCAN single point, 10 runs: from 3 s (8 atoms, 120 k-points) to 23 s (40 atoms, 6 k-points, cell with vacuum) on 4 vCPUs, summing to 2.0 min.", "r²SCAN single point, 2 runs (cell with vacuum): 13 s (40 atoms, 25 k-points) and 16 s (64 atoms, 10 k-points) on 16 vCPUs (AMD EPYC).", "r²SCAN single point with band energies, 3 runs (cell with vacuum): from 13 s (32 atoms, 25 k-points, bands at 39 k-points) to 35 s (64 atoms, 10 k-points, bands at 21 k-points) on 16 vCPUs (AMD EPYC), summing to 65 s.", "r²SCAN single point with band energies, 2 runs (8 atoms, bands at 1 k-point): 5 s (75 k-points) and 7 s (147 k-points) on 4 vCPUs (AMD EPYC).", "HSE06 single point with band energies (8 atoms, 147 k-points, bands at 2 k-points): 13 s on 16 vCPUs (AMD EPYC).", "HSE06 single point, 3 runs (cell with vacuum): from 34 s (24 atoms, 9 k-points) to 2.7 min (40 atoms, 6 k-points) on 16 vCPUs (AMD EPYC), summing to 4.0 min.", "Together these used 3.3 vCPU-hours.", "These runs were for 3 cuts of its faces together."]}}